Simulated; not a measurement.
{"formula": "K2N2SO5", "space_group": "Pnma", "property": "band gap under pressure", "method": {"name": "r²SCAN, from cells of slightly less and more volume with the shape and atoms relaxed, at 0 K", "program": "dft", "known_error": "In our tests of r²SCAN on nine mostly stiff crystals without moments, the gap's dE/d ln V was on average 1.0 eV from the measured one and its dE/dP 7 meV per GPa, though a soft crystal's error per GPa can be many times that."}, "notes": ["The remaining notes are on the crystal's structure and ground state.", "The gap in r²SCAN is typically 20 to 30% too narrow, by our tests."], "caution": "Some of these results are doubtful; see the notes after them.", "structure": {"cell": {"a": 9.887, "b": 8.058, "c": 7.058}, "sites": [["K", "8d", 0.1901, 0.0124, 0.0562], ["N", "4c", 0.032, 0.25, 0.4046], ["N", "4c", 0.4324, 0.25, 0.2142], ["S", "4c", 0.4936, 0.25, 0.8524], ["O", "4c", 0.1599, 0.25, 0.3631], ["O", "4c", 0.3465, 0.25, 0.8411], ["O", "4c", 0.47, 0.25, 0.3877], ["O", "8d", 0.0562, 0.0987, 0.7154]], "relaxed_in": "r²SCAN", "starting_structure": "a measured one from the Crystallography Open Database"}, "values": {"gap_slope_with_pressure_meV_per_GPa": -22.9, "gap_slope_with_log_volume_eV": 0.72, "least_direct_gap_slope_with_log_volume_eV": 0.68, "hydrostatic_bulk_modulus_GPa": 31.3}, "ground_state": {"method": "r²SCAN", "program": "dft", "energy_above_hull_meV_per_atom": 306, "band_gap_eV": 3.53, "magnetic_order": "none"}, "notes_on_the_results": {"notes": ["With 2% less and more volume (steps of 0.02 in ln V), and the shape and atoms relaxed, the pressure changes by +0.67 and −0.59 GPa, which is a bulk modulus of 31.3 GPa. Each 1% of volume changes a by 0.34%, b by 0.34% and c by 0.31%.", "The r²SCAN gap changes by −15 meV when squeezed and by +14 meV when stretched, so dE/d ln V is 0.72 eV and dE/dP is −22.9 meV per GPa.", "The least direct gap changes by −14 meV when squeezed and by +13 meV when stretched, so its dE/d ln V is 0.68 eV and its dE/dP is −21.8 meV per GPa.", "A slope of under 1 eV in the volume is within the method's error, so even its sign is unsure."]}, "run_times": {"this_property": ["r²SCAN relaxation in a fixed cell, 6 runs (40 atoms, 72 k-points): from 21 s (4 steps) to 79 s (8 steps) on 16 vCPUs, summing to 4.1 min.", "r²SCAN single point with band energies, 3 runs (40 atoms, 24 k-points): from 20 s (bands at 35 k-points) to 27 s (bands at 44 k-points) on 16 vCPUs (Intel Xeon), summing to 68 s.", "Together these used 84 vCPU-minutes."]}}